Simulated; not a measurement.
{"formula": "Na2CuFeF7", "space_group": "C2/c", "property": "Bader charges", "method": {"name": "r²SCAN+U (U = 3 eV on Cu and 2.5 eV on Fe), with Bader's analysis of the density", "program": "our DFT code", "known_error": "In our tests on over 100 crystals, our DFT code's and VASP's mean charges of an element differed by 0.01 e in the median, and by about 0.3 e at most, in perchlorates, where our DFT code's match a calculation with all the electrons."}, "notes": ["Sites are numbered by element in the order of the structure's list, and are given only where an element's atoms differ by 0.05 e or more.", "A Bader charge is not an oxidation state: in a salt it's usually smaller, and in an alloy it also counts how the atoms share the space.", "Our own script averages the atoms' charges, and gives any maximum of the density on a bond between two like atoms of a non-metal or metalloid to those atoms.", "The remaining notes are on the crystal's structure and ground state.", "In our tests on five chlorides and bromides, the gap in r²SCAN with a U was up to 1.5 eV too narrow. We have tested no fluoride, whose gap may be several eV too narrow.", "r²SCAN+U can choose the wrong magnetic order, or give one to a crystal that really has none.", "Where Cu is beyond divalent, the gap and the moments can be false: r²SCAN with a U gave both to LaCuO₃, whose films are paramagnetic metals (Wang et al., arXiv:2504.07369, 2025)."], "caution": "The crystal's structure or ground state is in some doubt; see the notes after the results.", "values": {"mean_charges_e": {"Na": 0.92, "Cu": 1.46, "Fe": 2.14, "F": -0.78}, "charges_of_unlike_sites_e": {"F1": -0.8, "F2": -0.79, "F3": -0.76, "F4": -0.76, "F5": -0.75, "F6": -0.78, "F7": -0.81}, "mean_basin_volumes_Å3": {"Na": 8.9, "Cu": 8.7, "Fe": 7.3, "F": 14.9}}, "structure": {"cell": {"a": 12.501, "b": 7.293, "c": 12.89, "beta": 110.26}, "sites": [["Na", "4a", 0, 0, 0], ["Na", "4e", 0, 0.2332, 0.25], ["Na", "8f", 0.2479, 0.4588, 0.2501], ["Cu", "4b", 0, 0.5, 0], ["Cu", "4c", 0.25, 0.25, 0], ["Fe", "4d", 0.25, 0.25, 0.5], ["Fe", "4e", 0, 0.7585, 0.25], ["F", "8f", 0.0476, 0.047, 0.6738], ["F", "8f", 0.0542, 0.4349, 0.6792], ["F", "8f", 0.0896, 0.3113, 0.4611], ["F", "8f", 0.1218, 0.3308, 0.049], ["F", "8f", 0.1581, 0.2319, 0.8504], ["F", "8f", 0.2039, 0.0136, 0.5366], ["F", "8f", 0.2094, 0.1981, 0.3418]], "relaxed_in": "r²SCAN+U (U = 3 eV on Cu and 2.5 eV on Fe)", "starting_structure": "a measured one from the Crystallography Open Database"}, "ground_state": {"method": "r²SCAN+U", "program": "our DFT code", "energy_above_hull_meV_per_atom": 7, "magnetic_order": "ferrimagnetic", "kind_of_order_is_decided_in_this_method": false}, "notes_on_the_results": {"notes": ["The remaining notes are on the crystal's structure and ground state.", "The magnetic order is undecided, since the lowest states are too close to rank with confidence.", "The gap depends on the order: in r²SCAN+U and on the same k-points, another state, with opposed spins and no net moment, has a gap that is 0.11 eV wider."]}, "run_times": {"this_property": ["Our DFT code, r²SCAN+U single point with Bader charges (44 atoms, 72 k-points, spin-polarised): 3.9 min on 16 vCPUs (Intel Xeon)."]}}